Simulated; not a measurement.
{"formula": "HfB2O5", "space_group": "P2_1/c", "property": "relaxed structure and ground state", "method": {"name": "BLYP", "program": "dft", "in_general": "The crystal is relaxed with density functional theory in a plane-wave PAW code, using BLYP, a GGA functional, with spin. DFT starts from a learned potential's guess (PET-MAD or PET-OMat) where that lies near the starting structure, and from the starting structure too where the guess goes far. A few collinear magnetic orders are tried wherever a moment survives, and the relaxation keeps the starting symmetry unless such an order lowers it. All this is at 0 K, for perfectly ordered crystals, without zero-point energy, spin–orbit coupling, a Hubbard U or long-range dispersion forces."}, "values": {"volume_Å3_per_atom": 8.91, "density_g_per_cm3": 6.53, "formation_energy_eV_per_atom": -2.865, "band_gap_eV": 4.37, "least_direct_gap_eV": 4.49, "magnetic_order": "none"}, "structure": {"cell": {"a": 4.465, "b": 7.01, "c": 9.109, "beta": 90.55}, "sites": [["Hf", "4e", 0.0003, 0.1116, 0.1702], ["B", "4e", 0.4678, 0.0873, 0.6674], ["B", "4e", 0.4706, 0.7306, 0.5758], ["O", "4e", 0.2128, 0.59, 0.8192], ["O", "4e", 0.2286, 0.6, 0.532], ["O", "4e", 0.3103, 0.1544, 0.8091], ["O", "4e", 0.3322, 0.6031, 0.1503], ["O", "4e", 0.3525, 0.2227, 0.5564]], "relaxed_in": "BLYP", "starting_structure": "a calculated one from the Materials Project", "before_relaxation": {"space_group": "P2_1/c", "cell": {"a": 4.373, "b": 6.889, "c": 8.959, "beta": 90.62}, "sites": [["Hf", "4e", 0.0008, 0.1119, 0.1705], ["B", "4e", 0.464, 0.0869, 0.6668], ["B", "4e", 0.4731, 0.7287, 0.5762], ["O", "4e", 0.2123, 0.5904, 0.8201], ["O", "4e", 0.2306, 0.5965, 0.5317], ["O", "4e", 0.3034, 0.155, 0.8086], ["O", "4e", 0.329, 0.6052, 0.1508], ["O", "4e", 0.3464, 0.2224, 0.5553]]}}, "notes_on_the_results": {"notes": ["Relaxed HfB₂O₅: space group P2_1/c, 32 atoms in the primitive cell, 8.91 Å³ per atom, 6.53 g/cm³", "Neighbours: Hf has 8 O at 2.10 to 2.48 Å [1 more O at 3.28 Å]. B1 and B2 have 4 O at 1.43 to 1.55 Å. O1 and O2 have 1 B at 1.43 to 1.47 Å and 2 Hf at 2.10 to 2.30 Å. O3 has 2 B at 1.52 and 1.55 Å (113° apart) and 2 Hf at 2.33 and 2.48 Å. O4 and O5 have 2 B at 1.47 to 1.49 Å (121 to 126° apart) and 1 Hf at 2.22 Å. The shortest Hf–Hf distance is 3.47 Å.", "Formation energy: −2.865 eV per atom, from hcp Hf (space group P6_3/mmc), α-rhombohedral B (space group R-3m) and O₂ molecules.", "Magnetism: no moments survive from a start with parallel spins.", "Band gap (BLYP): 4.37 eV, indirect, from the zone-boundary point k = (0.5, 0, 0) to Γ. The least direct gap is 4.49 eV, at a point near k = (0, 0.27, 0). Here k is in the reciprocal axes of the conventional cell."]}, "run_times": {"this_calculation": ["The learned potential PET-MAD, first guess at the structure, which DFT may not use (32 atoms): 17 s on 4 vCPUs (Intel Xeon).", "BLYP single point (32 atoms, 36 k-points, spin-polarised): 19 s on 4 vCPUs (AMD EPYC).", "BLYP single point (32 atoms, 140 k-points): 21 s on 16 vCPUs (AMD EPYC).", "BLYP relaxation (32 atoms, 36 k-points, 7 steps): 19 s on 16 vCPUs (AMD EPYC).", "BLYP single point with band energies, 2 runs (32 atoms, 36 k-points): 10 s (bands at 40 k-points) and 12 s (bands at 91 k-points) on 16 vCPUs.", "Together these used 19 vCPU-minutes."]}}